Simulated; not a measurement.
{"formula": "RbCeAuTe3", "space_group": "Cmcm", "property": "refractive index and optical absorption", "method": {"name": "r²SCAN+rVV10 by independent particles, moved to HSE06's gap, without excitons, local fields, phonons or spin–orbit coupling", "program": "dft", "known_error": "In our tests on 54 crystals with direct gaps over 1.2 eV, it missed the refractive index measured below the gap by 3% on average, while Abbe numbers were about a quarter too high, and absorption near the edge was often only half the measured."}, "notes": ["The onsets share the error of HSE06's gap. In our three tests on gaps that end in an empty f level, HSE06 without spin–orbit coupling lay 0 to 1.1 eV above the measured optical gap.", "The remaining notes are on the crystal's structure and ground state.", "r²SCAN leaves the 4f electron of trivalent Ce at the Fermi level, which can make an insulator a metal. A partly filled 4f shell has several states in r²SCAN, and a calculation can end in one that is up to 0.1 eV per atom above the lowest.", "Without spin–orbit coupling, a narrow gap in r²SCAN+rVV10 of a compound of Sb, Te, Hg or Tl can be too wide as well as too narrow.", "With spin–orbit coupling a gap in r²SCAN+rVV10 is usually too narrow, so it needn't be nearer the real one than the gap without."], "caution": "Some of these results are doubtful; see the notes after them.", "structure": {"cell": {"a": 4.425, "b": 15.911, "c": 11.432}, "sites": [["Rb", "4c", 0, 0.2477, 0.25], ["Ce", "4a", 0, 0, 0], ["Au", "4c", 0, 0.5372, 0.25], ["Te", "4c", 0, 0.9294, 0.25], ["Te", "8f", 0, 0.3681, 0.5499]], "relaxed_in": "r²SCAN+rVV10", "starting_structure": "a guess, made by putting other elements into another crystal's structure, and relaxing or resizing it with learned potentials"}, "values": {"refractive_index_at_long_wavelengths": 3.02, "electronic_permittivity": 9.11, "refractive_index_at_589_nm": 2.94, "refractive_index_at_589_nm_by_polarisation": {"along a": 3.18, "along b": 3.01, "along c": 2.73}, "birefringence_at_long_wavelengths": 0.525, "birefringence_at_589_nm": 0.451, "abbe_number": null, "onset_of_direct_absorption_at_1_per_μm_eV": 1.44, "onset_above_band_gap_eV": 0.51, "onset_of_direct_absorption_at_10_per_μm_eV": 1.73, "direct_absorption_at_589_nm_per_μm": 27, "efficiency_of_an_ideal_solar_cell_0.5_μm_thick_by_direct_absorption_percent": 18.9}, "ground_state": {"method": "r²SCAN+rVV10", "program": "dft", "energy_above_hull_meV_per_atom": 11, "magnetic_order": "none"}, "notes_on_the_results": {"notes": ["Every transition is moved up by 0.71 eV, which makes the least direct gap 1.19 eV, as in HSE06. The band gap in HSE06 is 0.92 eV, and without phonons nothing is absorbed between the two.", "The transition across r²SCAN+rVV10's least direct gap, at Γ, is forbidden or nearly so: its Kane energy 2|p|²/m is under 0.01 eV. The first transition at that point whose mean Kane energy is 1 eV or more lies 1.62 eV higher.", "Some polarisation reaches 1 per μm at 1.36 eV, and at 1.57 eV all of them do, a spread of 0.21 eV. By axis, it is first reached at 1.36 eV along a, 1.57 eV along b and 1.45 eV along c.", "Up to 8 eV, the mean ε₂, smoothed by 0.1 eV, has peaks of 9.5 at 1.9 eV, 7.5 at 2.5 eV, 11 at 4.2 eV and 7.7 at 6.2 eV.", "Light of 589 nm lies above the direct gap, so the index there is the real part of a complex one, which we haven't tested and which can change fast with the wavelength. The mean index doesn't rise from 656 nm to 486, where it is 3.84 and 2.70, so it has no Abbe number.", "Sunlight (AM1.5G) offers 51.9 mA/cm² above the band gap of 0.92 eV, of which a film 500 nm thick on a mirror, with no reflection at its front, absorbs 32.8 by direct transitions. With only the radiative loss of a perfect absorber with that gap, a film's efficiency would be 18.9%. That is as uncertain as the absorption near the edge.", "The shift exceeds the gap that it corrects, so the strength of the absorption near the edge is uncertain. If p, d or f levels of Au and Te form a band edge, spin–orbit coupling mixes them, which can brighten a weak or forbidden transition, though not one that parity forbids, and can shrink the spread between polarisations. r²SCAN+rVV10 misplaces the f levels of Ce, so the transitions from or to them are unreliable.", "Spin–orbit coupling, which is left out, narrows the least direct gap by 0.14 eV, and may move the onsets by as much.", "The remaining notes are on the crystal's structure and ground state.", "Its Ce comes out tetravalent, with no moment, which is doubtful in a compound without N, O, F or Cl: in our tests Ce was trivalent in all 30 such compounds that had a gap and a measured structure, though most of their formulas ask for that. So the real crystal, if it exists, may have moments on Ce, and then a narrower gap or none, whatever the method's usual error."]}, "run_times": {"this_property": ["HSE06 single point with band energies (12 atoms, 48 k-points, bands at 3 k-points): 2.5 min on 32 vCPUs (Intel Xeon).", "HSE06 single point (12 atoms, 48 k-points): 1.8 min on 32 vCPUs (Intel Xeon).", "r²SCAN+rVV10 single point with independent-particle optics (12 atoms, 96 k-points, 182 bands, k·p interpolation between the k-points): 2.9 min on 4 vCPUs (Intel Xeon).", "r²SCAN+rVV10 single point with independent-particle optics (12 atoms, 96 k-points, 1 k-point for the optics, 41 empty bands): 1.8 min on 4 vCPUs (Intel Xeon).", "Together these used 2.6 vCPU-hours."]}}